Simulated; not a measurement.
{"material": "amorphous SiO₂/largely crystalline HfO₂ with an oxide layer of 75% Al and 25% V", "family": "dipole layers between amorphous silica and largely crystalline hafnia", "design": {"dopant": "V", "codopant": "Al", "share": 75}, "added_cations_1e14_per_cm2": {"Al": 5.44, "V": 1.81}, "method": "Learned potentials made this structure. NEP89 quenched the two films, and PET-MAD relaxed them, and then, with every mass set to 25 u, melted the middle of the stack at 5000 K, held it at 3200 K for 4.5 ps, cooled it to 1400 K in 9 ps and then to 100 K, and relaxed it. r²SCAN at 500 eV (PAW, Γ point, dipole correction) then relaxed it for up to 12 steps, towards 0.12 eV/Å. Atoms tagged 0 stayed where the potentials put them, and those tagged 2 moved as one body. The undoped stacks' and crystalline oxides' values were calculated beforehand in the DFT code, with the same PAW files. A threshold shift is the vacuum step of a blank, which is the same stack with a layer of HfO₂, less this stack's.", "check_against_measurements": "This method missed its check: for six elements, differences between mean shifts were 0.32 V off, where 0.25 was allowed and predicting no change gives 0.44. That supports a large change's direction, and not its size. The other quantities are unchecked. Measured with Al alone, in other stacks: +40 mV for each 10¹⁴/cm² (Suarez-Segovia et al., IEEE Electron Device Letters), and +0.12 V for 0.56 nm of its oxide (Zheng et al., IEEE Transactions on Electron Devices, 2022). No measured shift was compared for V.", "limits": "There is no silicon channel, gate metal or fixed charge, and the layer was put at the interface by hand. The potentials have no explicit long-range electrostatics. PET-MAD's energies favour large dipoles more than r²SCAN's do, so it probably exaggerates differences between layers. The slab's free faces can set its gap. The melt's height is fixed by an assumed volume for each oxide, which the added thickness mostly repeats.", "note": "This is one small glass. Its step scatters from glass to glass by 0.6 to 1.2 V, depending on the layer, so only the mean of many is a prediction. A state's shares are as the DFT code divides it among the atoms, and another division would give other shares.", "zero_of_the_shifts": "The blank only adds HfO₂ to HfO₂, which should shift nothing, yet its vacuum step lies 0.26 ± 0.05 V from that of the stack with no layer, for an unknown cause. So the zero of these shifts is unsure by about that much, and those from the blank were mostly more negative than the measured ones.", "threshold_shift_of_all_cells_V": {"mean": 0.284, "standard_error": 0.077, "cells": 127, "mean_from_the_stack_with_no_layer": 0.555}, "r2SCAN": {"vacuum_step_hafnia_less_silica_eV": -3.231, "slab_gap_eV": 1.448, "highest_filled_state_shares": {"O": 0.96, "Si": 0.03, "Hf": 0.0, "V": 0.0, "Al": 0.01}, "lowest_empty_state_shares": {"O": 0.29, "Si": 0.01, "Hf": 0.01, "V": 0.69, "Al": 0.0}, "threshold_shift_V": 2.129, "largest_force_left_eV_per_angstrom": 0.082, "dopants": {"Al": {"effective_coordination_number": 3.59, "oxygen_bond_angstrom": 1.742, "share_of_its_oxygens_on_Si": 0.8, "share_of_its_oxygens_on_Hf": 0.2}, "V": {"effective_coordination_number": 3.49, "oxygen_bond_angstrom": 1.703, "share_of_its_oxygens_on_Si": 0.5, "share_of_its_oxygens_on_Hf": 0.25}}, "Si_O_Si_bridges": 36, "oxygens_on_one_Si": 24, "O_O_bonds": 0}, "structure_from_the_learned_potentials": {"cell_angstrom": [10.5, 10.5, 29.0], "elements": "O Si O Si O O Si Si O Si O Si O O O O Si O O O O Si Si O O O Si O O O O O Si O O O O Si O O O O Si O O Si Si Si O O O Si O O Si O O O O O O Si Si O O O O O Si Si Si Si O O O O O Hf O Hf O Hf O O O O Hf O O O Hf O O O Hf Hf O O O O O Hf O O O Hf O O O O O Hf Hf Hf Hf Hf Hf O O Hf O O O O Hf Hf O Hf O O Hf O Hf O O O O Hf Hf Hf O O O O O V O O O O O O O Al O O O O Al Al Al Al V O O Al", "tags": "1100011110000011101010000110011010101000100101000000110010011111111111001212111211112212122112111112212212221221121221222122121222221111221212111111111111111111111111", "positions_angstrom": [[5.7, 9.203, 11.637], [6.021, 0.171, 10.998], [5.775, 4.204, 5.58], [0.482, 7.724, 6.223], [7.397, 4.171, 7.59], [4.793, 1.193, 10.972], [4.601, 8.002, 11.648], [5.159, 9.873, 15.17], [3.145, 4.579, 13.344], [7.151, 4.893, 6.143], [1.87, 5.605, 8.459], [2.647, 4.184, 8.469], [4.549, 8.046, 6.481], [10.038, 4.964, 7.455], [6.915, 2.73, 9.702], [7.283, 5.238, 10.196], [6.43, 6.535, 9.817], [0.224, 9.252, 5.679], [7.542, 7.731, 9.822], [6.677, 8.81, 7.594], [3.98, 0.317, 18.061], [1.114, 0.074, 6.132], [10.056, 5.0, 5.824], [2.691, 8.866, 8.384], [0.391, 0.531, 7.5], [0.879, 8.595, 10.336], [3.25, 3.033, 13.555], [0.072, 7.45, 7.799], [1.223, 1.496, 5.35], [10.295, 6.174, 10.005], [0.669, 5.613, 17.706], [8.544, 4.627, 5.319], [2.276, 9.306, 9.892], [0.797, 4.043, 5.343], [2.051, 0.158, 16.647], [3.434, 2.932, 5.635], [6.735, 10.329, 9.593], [5.918, 7.465, 7.112], [4.088, 4.281, 7.734], [10.306, 6.548, 5.341], [9.911, 7.374, 15.009], [8.363, 1.619, 7.685], [0.286, 5.98, 8.479], [8.833, 3.285, 11.322], [2.669, 10.062, 6.185], [7.405, 3.798, 10.864], [9.507, 0.617, 8.307], [7.537, 9.067, 8.94], [5.611, 6.534, 8.405], [2.092, 7.518, 6.171], [8.942, 9.605, 8.412], [4.738, 3.371, 6.537], [7.426, 0.762, 11.835], [9.779, 1.1, 9.796], [7.131, 2.637, 8.074], [1.788, 3.089, 7.597], [6.541, 3.844, 12.284], [5.706, 2.26, 7.308], [6.842, 6.506, 6.175], [4.474, 0.84, 15.586], [3.377, 8.603, 10.83], [6.231, 3.191, 13.697], [3.611, 7.325, 15.628], [5.313, 6.734, 10.937], [2.887, 3.374, 9.883], [10.154, 1.159, 12.529], [4.039, 7.324, 12.994], [2.276, 0.396, 10.087], [10.295, 1.762, 16.567], [0.314, 7.277, 11.121], [1.808, 2.898, 5.959], [3.081, 8.616, 6.819], [6.39, 4.045, 15.128], [2.065, 9.018, 23.677], [9.149, 5.422, 19.997], [5.566, 9.016, 23.673], [3.501, 2.738, 17.554], [7.126, 2.02, 19.456], [6.506, 2.861, 17.44], [3.816, 2.619, 23.239], [2.013, 2.749, 19.772], [3.866, 1.714, 19.606], [2.553, 2.468, 14.977], [2.4, 2.108, 12.482], [3.818, 4.088, 21.848], [7.318, 4.087, 21.857], [5.539, 4.755, 17.032], [2.074, 6.575, 23.621], [0.254, 8.377, 17.764], [0.315, 4.091, 21.86], [7.315, 2.614, 23.243], [10.104, 0.564, 17.683], [5.362, 2.949, 19.754], [9.065, 6.574, 23.628], [2.448, 9.328, 18.369], [0.183, 1.607, 19.537], [4.776, 6.278, 15.895], [7.47, 0.405, 18.289], [1.413, 6.568, 12.045], [2.069, 3.767, 23.669], [7.32, 1.362, 21.657], [5.787, 9.703, 18.324], [3.824, 6.616, 21.663], [0.308, 1.365, 21.662], [5.915, 10.19, 13.852], [5.568, 5.206, 22.145], [0.313, 9.337, 21.863], [7.319, 6.615, 21.666], [7.191, 8.309, 18.576], [3.814, 9.336, 21.856], [9.064, 3.766, 23.677], [0.281, 6.725, 19.562], [2.044, 4.106, 18.304], [3.817, 7.868, 23.25], [8.987, 9.451, 18.495], [0.315, 7.87, 23.256], [9.066, 5.206, 22.153], [1.995, 7.863, 19.7], [5.567, 1.322, 23.609], [7.316, 7.867, 23.253], [3.815, 1.362, 21.657], [1.968, 0.159, 19.839], [7.318, 9.334, 21.858], [5.567, 6.572, 23.622], [0.782, 7.048, 16.297], [0.314, 2.618, 23.247], [5.59, 5.893, 20.047], [5.567, 10.45, 22.14], [0.318, 6.617, 21.671], [9.064, 9.018, 23.681], [2.064, 10.454, 22.146], [5.563, 3.764, 23.67], [3.743, 6.61, 19.599], [9.04, 2.688, 16.329], [0.267, 1.187, 15.13], [9.41, 0.021, 20.064], [2.064, 1.326, 23.614], [9.064, 10.454, 22.146], [7.5, 6.519, 19.527], [2.069, 5.207, 22.147], [2.003, 5.365, 19.983], [9.062, 1.324, 23.62], [9.016, 2.635, 19.554], [5.556, 0.362, 20.038], [3.782, 5.194, 18.102], [3.11, 1.423, 16.382], [7.031, 5.618, 17.794], [6.103, 9.52, 16.395], [8.667, 9.762, 14.121], [4.776, 2.544, 13.608], [7.28, 1.997, 14.284], [0.219, 3.466, 13.701], [3.969, 8.805, 15.105], [7.476, 0.323, 13.569], [0.828, 2.65, 17.491], [2.667, 7.712, 16.958], [9.607, 7.783, 12.086], [2.282, 6.681, 14.843], [9.38, 8.314, 13.67], [2.693, 6.225, 13.094], [9.035, 1.575, 11.222], [7.413, 2.74, 15.958], [0.702, 1.974, 13.574], [9.205, 7.896, 19.777], [4.306, 8.383, 18.849], [3.128, 1.791, 10.651]]}, "structure_after_r2SCAN": {"cell_angstrom": [10.5, 10.5, 29.0], "elements": "O Si O Si O O Si Si O Si O Si O O O O Si O O O O Si Si O O O Si O O O O O Si O O O O Si O O O O Si O O Si Si Si O O O Si O O Si O O O O O O Si Si O O O O O Si Si Si Si O O O O O Hf O Hf O Hf O O O O Hf O O O Hf O O O Hf Hf O O O O O Hf O O O Hf O O O O O Hf Hf Hf Hf Hf Hf O O Hf O O O O Hf Hf O Hf O O Hf O Hf O O O O Hf Hf Hf O O O O O V O O O O O O O Al O O O O Al Al Al Al V O O Al", "tags": "1100011110000011101010000110011010101000100101000000110010011111111111001212111211112212122112111112212212221221121221222122121222221111221212111111111111111111111111", "positions_angstrom": [[5.751, 9.27, 11.741], [6.063, 0.215, 11.035], [5.775, 4.204, 5.58], [0.482, 7.724, 6.223], [7.397, 4.171, 7.59], [4.83, 1.234, 11.014], [4.662, 8.065, 11.674], [5.19, 10.138, 15.157], [3.163, 4.726, 13.387], [7.151, 4.893, 6.143], [1.87, 5.605, 8.459], [2.647, 4.184, 8.469], [4.549, 8.046, 6.481], [10.038, 4.964, 7.455], [6.934, 2.737, 9.707], [7.295, 5.262, 10.152], [6.432, 6.556, 9.811], [0.224, 9.252, 5.679], [7.552, 7.74, 9.824], [6.677, 8.81, 7.594], [4.1, 0.636, 18.112], [1.114, 0.074, 6.132], [10.056, 5.0, 5.824], [2.691, 8.866, 8.384], [0.391, 0.531, 7.5], [0.924, 8.617, 10.362], [3.306, 3.182, 13.572], [0.072, 7.45, 7.799], [1.223, 1.496, 5.35], [10.32, 6.192, 10.022], [0.825, 5.96, 17.746], [8.544, 4.627, 5.319], [2.318, 9.319, 9.893], [0.797, 4.043, 5.343], [2.15, 0.478, 16.714], [3.434, 2.932, 5.635], [6.738, 10.318, 9.628], [5.918, 7.465, 7.112], [4.088, 4.281, 7.734], [10.306, 6.548, 5.341], [10.014, 7.629, 15.042], [8.363, 1.619, 7.685], [0.286, 5.98, 8.479], [8.882, 3.35, 11.28], [2.669, 10.062, 6.185], [7.443, 3.837, 10.824], [9.507, 0.617, 8.307], [7.537, 9.067, 8.94], [5.611, 6.534, 8.405], [2.092, 7.518, 6.171], [8.942, 9.605, 8.412], [4.738, 3.371, 6.537], [7.467, 0.866, 11.832], [9.798, 1.096, 9.796], [7.131, 2.637, 8.074], [1.788, 3.089, 7.597], [6.609, 3.939, 12.261], [5.706, 2.26, 7.308], [6.842, 6.506, 6.175], [4.618, 1.127, 15.661], [3.453, 8.633, 10.816], [6.302, 3.374, 13.702], [3.681, 7.661, 15.552], [5.364, 6.784, 10.978], [2.9, 3.384, 9.893], [10.178, 1.257, 12.543], [4.09, 7.424, 13.041], [2.32, 0.407, 10.13], [10.406, 2.087, 16.592], [0.325, 7.308, 11.125], [1.808, 2.898, 5.959], [3.081, 8.616, 6.819], [6.47, 4.297, 15.096], [2.21, 9.378, 23.711], [9.284, 5.773, 20.026], [5.71, 9.375, 23.707], [3.614, 3.048, 17.598], [7.245, 2.335, 19.44], [6.624, 3.234, 17.466], [3.961, 2.978, 23.273], [2.142, 3.093, 19.804], [3.992, 2.045, 19.635], [2.649, 2.696, 15.039], [2.457, 2.211, 12.542], [3.963, 4.448, 21.882], [7.462, 4.446, 21.891], [5.668, 5.137, 16.981], [2.219, 6.934, 23.655], [0.383, 8.713, 17.827], [0.46, 4.45, 21.894], [7.46, 2.973, 23.278], [10.237, 0.909, 17.74], [5.502, 3.264, 19.807], [9.21, 6.934, 23.662], [2.575, 9.65, 18.409], [0.306, 1.969, 19.563], [4.879, 6.655, 15.874], [7.576, 0.738, 18.208], [1.422, 6.639, 12.089], [2.214, 4.126, 23.703], [7.464, 1.721, 21.691], [5.903, 10.017, 18.316], [3.968, 6.976, 21.697], [0.452, 1.724, 21.696], [5.978, 10.481, 13.871], [5.713, 5.565, 22.179], [0.458, 9.696, 21.897], [7.463, 6.974, 21.7], [7.321, 8.671, 18.664], [3.959, 9.696, 21.89], [9.208, 4.125, 23.711], [0.422, 7.072, 19.585], [2.184, 4.439, 18.322], [3.962, 8.227, 23.284], [9.118, 9.797, 18.54], [0.46, 8.229, 23.29], [9.21, 5.566, 22.187], [2.141, 8.179, 19.732], [5.711, 1.682, 23.643], [7.46, 8.226, 23.287], [3.959, 1.721, 21.691], [2.107, 0.494, 19.893], [7.462, 9.693, 21.893], [5.712, 6.932, 23.656], [0.891, 7.389, 16.331], [0.459, 2.978, 23.281], [5.738, 6.22, 20.094], [5.711, 10.81, 22.174], [0.462, 6.976, 21.705], [9.208, 9.377, 23.715], [2.209, 10.813, 22.18], [5.708, 4.124, 23.704], [3.893, 6.928, 19.624], [9.128, 2.984, 16.353], [0.346, 1.445, 15.173], [9.508, 0.382, 20.101], [2.208, 1.686, 23.648], [9.208, 10.813, 22.181], [7.635, 6.862, 19.552], [2.213, 5.566, 22.181], [2.157, 5.696, 20.016], [9.206, 1.683, 23.654], [9.133, 2.971, 19.588], [5.717, 0.694, 20.056], [3.935, 5.526, 18.104], [3.237, 1.716, 16.434], [7.126, 6.022, 17.79], [6.055, 9.637, 16.4], [8.703, 9.898, 14.098], [4.842, 2.737, 13.64], [7.363, 2.206, 14.324], [0.257, 3.612, 13.596], [3.944, 9.146, 14.962], [7.562, 0.527, 13.576], [0.926, 3.007, 17.513], [2.788, 8.102, 16.918], [9.62, 7.828, 12.098], [2.35, 6.908, 14.881], [9.412, 8.446, 13.649], [2.71, 6.365, 13.134], [9.071, 1.643, 11.192], [7.5, 3.023, 15.968], [0.73, 2.115, 13.541], [9.343, 8.24, 19.822], [4.436, 8.698, 18.887], [3.174, 1.815, 10.65]]}, "run_times": ["melt and quench of 2 cells with the learned potential PET-MAD, 64 runs (166 atoms): 2,394 to 5,449 s each on 4 vCPUs (AMD EPYC, Intel Xeon).", "r²SCAN relaxation, 128 runs (166 atoms): 111 to 646 s each on 16 vCPUs (AMD EPYC, Intel Xeon).", "HSE06 single point, 4 runs (166 atoms): 408 to 1,117 s each on 16 vCPUs (AMD EPYC, Intel Xeon)."]}